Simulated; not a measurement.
{"formula": "Fe2C", "space_group": "P-31m", "property": "orbital make-up of the electronic states", "method": {"name": "r²SCAN, with Löwdin's projections of the states", "program": "our DFT code", "known_error": "In our tests on 61 crystals, our DFT code and VASP agreed within 0.05 eV on a centre and 1 point on a share nine times in ten, but another choice of orbitals often changes a share by 10 to 60% of itself, and typically moves a centre by 0.1 eV, or by 0.3 for an early metal's d and 0.7 for a metal's p."}, "notes": ["Our DFT code projects the states on free atoms' orbitals, made orthogonal by Löwdin's method, and our own script averages over energy, so counts and shares are approximate.", "A shell's centre is the mean energy of the middle 80% of its filled states, over all its element's atoms, and its marks are the means around their 10% and 90% points. Its count includes its share of the bonds, so a formally empty shell has one too.", "Energies are from the Fermi level, and states are counted down to −12 eV, or −17 for C 2p. A shell may have gaps between its marks, so its centre is a mean and needn't be a level. Weight in a distant band can pull a mark far out, and the centre too.", "Densities of states are of both spins, and are converged to about 5%, except beside narrow peaks and in dips. Those at the Fermi level are averaged over about 0.1 eV, so beside a steep edge they take in its tail.", "The rest of the states lies in shells that aren't named, such as most elements' outer s, or in no orbital, as between the atoms. Most metals' empty p shells aren't projected on, so their neighbours' counts and shares take in part of that weight.", "The remaining notes are on the crystal's structure and ground state.", "r²SCAN puts the magnetic metals Cr, Fe and Co too low in energy beside many of their compounds, so one that has been made can seem unstable, most of all where that element is among its competing phases.", "r²SCAN can give a metal moments that are too large, or that the real one lacks, and can choose the wrong order."], "caution": "The crystal's structure or ground state is in some doubt; see the notes after the results.", "structure": {"cell": {"a": 4.842, "c": 4.214}, "sites": [["Fe", "6k", 0.342, 0, 0.244], ["C", "1a", 0, 0, 0], ["C", "2d", "1/3", "2/3", 0.5]], "relaxed_in": "r²SCAN", "starting_structure": "a calculated one from the Alexandria database"}, "values": {"filled_shells": {"Fe 3d": {"electrons_per_atom": 6.6, "centre_eV": -3.1, "lower_mark_eV": -6.0, "upper_mark_eV": -1.0}, "C 2p": {"electrons_per_atom": 3.5, "centre_eV": -5.91, "lower_mark_eV": -7.6, "upper_mark_eV": -3.1}}, "states_at_the_fermi_level_per_eV_per_atom": 0.57, "mean_states_per_eV_per_atom_in_ranges_from_the_fermi_level": {"−1.5 to 0 eV": 0.51, "−0.3 to 0 eV": 0.55, "0 to 0.3 eV": 0.63, "0 to 1.5 eV": 0.9}, "shares_at_the_fermi_level_percent": {"Fe 3d": 90, "C 2p": 7, "the rest": 4}, "states_at_the_fermi_level_per_eV_per_atom_of_its_element": {"Fe 3d": 0.76, "C 2p": 0.11}}, "ground_state": {"method": "r²SCAN", "program": "our DFT code", "energy_above_hull_meV_per_atom": 199, "magnetic_order": "ferromagnetic", "kind_of_order_is_decided_in_this_method": false}, "notes_on_the_results": {"notes": ["Within 1.5 eV of the Fermi level the density of states, per eV and atom and averaged over about 0.1 eV, is highest (1.15) at +1.35 eV. Within 1.5 eV of the Fermi level it is lowest (0.40) at −0.75 eV.", "The remaining notes are on the crystal's structure and ground state.", "The magnetic order is undecided, since the lowest states are too close to rank with confidence."]}, "run_times": {"this_property": ["Our DFT code, r²SCAN single point with density of states (9 atoms, 9×9×9 k-mesh, 16×16×16 k-mesh for the density of states, spin-polarised): 33 s on 16 vCPUs (Intel Xeon)."]}}